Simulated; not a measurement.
{"material": "amorphous Si₈₄Zr₁₆ oxynitride with 79% N", "family": "silicate glasses and oxynitrides", "design": {"base": "Si", "second": "Zr", "second_percent": 16, "third": null, "third_percent": 0, "fourth": null, "fourth_percent": 0, "nitrogen": 79}, "nominal_atomic_percent": {"N": 46.54, "O": 12.37, "Si": 34.52, "Zr": 6.57}, "method": "One cell of this glass, which learned potentials quenched from the melt and DFT then relaxed. One cell's values scatter about the glass's. Springs kept the hot anions from pairing. So fast a quench leaves more disorder than a real glass has, and the composition may really crystallise or unmix. VASP then calculated the cells in r²SCAN+rVV10 at one k-point, without spin. A cell counts as relaxed if no force is over 0.15 eV/Å. A learned potential proposes how the ions follow a strain or a field, and directions in which it slides are pinned. That can leave one cell's modulus a fifth too high. The moduli are Voigt's averages, an upper bound. Neighbours are counted within 1.32 times the cation's usual distance to its three nearest anions, and their means are over the cations. The mean bond length averages each kind of bond's median. The formation energy is from the elements' crystals and molecules, whose runs had their own cutoff and k-meshes, with no correction. The electrons' responses are plain r²SCAN's. The spectrum is of independent electrons on a finer mesh, with the empty bands raised by HSE06's shift. Tauc's line is fitted where α is 30,000 to 200,000 per cm, and no gap is given where it ends well below the cells' lowest transitions. The index is at 633 nm, from ε∞ in a finite field, with that spectrum's dispersion.", "check_against_measurements": {"summary": "Against measurements on dense films and bulk glasses of oxides and oxynitrides, this method's mean error, and its root-mean-square error in a change, were: density 1% low and 5% (45 cases); Young's modulus 18% low and 21% (29 cases); index 1% high and 3% (34 cases); dielectric constant κ 3% low and 37% (76 cases); Tauc gap 13% low and 23% (31 cases, and 1 with no value). Over amorphous materials of all sorts, they were 1% high and 2% for 50 bond lengths, and 1% high and 13% for 53 coordination numbers. No formation energy or thermal conductivity was compared.", "properties": {"density": {"bar": "met", "least_change_taken_as_resolved": "12%"}, "Young's modulus": {"bar": "missed, with an error in a change of 21% (23% among films), against a bar of 11% and 64% for predicting no change", "least_change_taken_as_resolved": "26%"}, "refractive index": {"bar": "missed, with an error in a change of 4.1% among films, against a bar of 3.5% and 19% for predicting no change", "least_change_taken_as_resolved": "7%"}, "dielectric constant κ": {"bar": "missed, with an error in a change of 37% (45% among films), against a bar of 15% and 90% for predicting no change", "least_change_taken_as_resolved": "57%"}, "Tauc gap": {"bar": "missed, with an error in a change of 23%, against a bar of 9% and 39% for predicting no change", "least_change_taken_as_resolved": "26%"}, "mean bond length": {"bar": "missed, with an error in a change of 2.7% among films, against a bar of 2% and 22% for predicting no change", "least_change_taken_as_resolved": "4%"}, "mean coordination number": {"bar": "missed, with an error in a change of 13% (15% among films), against a bar of 10% and 69% for predicting no change", "least_change_taken_as_resolved": "17%"}}}, "atoms_in_the_cell": {"N": 48, "O": 12, "Si": 35, "Zr": 7}, "density_g_per_cm3": 3.404, "youngs_modulus_gpa": 174.0, "mean_coordination": 4.167, "mean_bond_length_angstrom": 1.806, "formation_energy_ev_per_atom": -1.506, "static_dielectric_constant": 9.799, "refractive_index": 2.089, "tauc_gap_ev": 3.669, "bulk_modulus_gpa": 131.758, "shear_modulus_gpa": 67.974, "electronic_dielectric_constant": 4.195, "hse06_gap_between_levels_at_gamma_ev": 3.65, "failures": [], "structure_from_the_learned_potential": {"cubic_cell_side_angstrom": 10.668, "positions_angstrom": {"N": [[0.525, 5.555, 3.918], [3.054, 5.745, 5.593], [1.59, 4.221, 1.558], [9.367, 4.306, 9.606], [1.042, 2.712, 9.502], [1.489, 9.443, 2.495], [8.841, 0.587, 4.896], [7.763, 8.052, 5.627], [2.48, 8.314, 4.761], [9.685, 0.476, 1.894], [4.817, 7.77, 5.755], [6.385, 1.939, 0.189], [4.22, 7.053, 8.711], [8.435, 3.526, 5.129], [1.515, 2.835, 6.033], [6.198, 1.729, 5.309], [7.765, 2.098, 2.879], [10.646, 2.69, 3.379], [8.544, 7.261, 0.474], [1.233, 0.423, 4.824], [2.706, 2.5, 3.541], [7.014, 8.877, 2.409], [6.333, 5.192, 9.421], [9.709, 8.021, 7.8], [0.635, 6.926, 1.142], [3.891, 5.75, 0.706], [4.481, 4.996, 3.319], [10.481, 9.491, 0.248], [2.404, 6.68, 2.757], [6.067, 5.335, 5.74], [7.589, 9.991, 0.126], [4.07, 3.53, 7.644], [3.463, 3.023, 10.516], [3.79, 1.16, 5.884], [6.794, 7.652, 7.917], [10.355, 0.451, 7.342], [8.472, 5.526, 7.028], [5.234, 10.34, 9.379], [2.911, 8.311, 0.168], [4.864, 9.973, 3.987], [4.853, 10.219, 1.112], [1.637, 8.819, 7.559], [4.591, 7.813, 2.802], [1.473, 1.419, 1.274], [2.503, 0.199, 9.831], [9.495, 1.236, 9.818], [5.783, 10.011, 6.587], [10.526, 9.1, 5.203]], "O": [[0.127, 4.497, 7.26], [8.805, 2.745, 7.648], [5.706, 1.808, 7.861], [6.062, 7.627, 10.613], [5.191, 2.486, 2.538], [9.631, 8.316, 2.659], [7.703, 0.291, 8.133], [2.235, 5.475, 9.654], [4.423, 3.494, 5.105], [9.606, 3.067, 1.065], [6.956, 4.25, 1.472], [0.971, 6.809, 6.119]], "Si": [[5.191, 0.331, 5.294], [10.333, 0.182, 5.648], [4.828, 2.47, 6.459], [1.96, 8.002, 1.631], [7.761, 1.958, 4.647], [3.822, 9.875, 10.386], [6.089, 0.191, 7.998], [8.338, 7.315, 7.167], [4.16, 8.434, 4.366], [6.603, 2.681, 1.745], [2.74, 4.492, 0.3], [1.421, 2.702, 2.455], [9.946, 7.93, 1.109], [1.046, 5.676, 2.297], [9.111, 0.016, 0.306], [2.207, 1.793, 10.406], [3.304, 6.774, 10.094], [9.397, 2.092, 2.392], [5.382, 9.321, 2.469], [6.258, 8.363, 6.428], [0.62, 10.597, 1.536], [6.115, 0.257, 0.099], [1.82, 6.523, 4.647], [7.544, 4.767, 5.829], [4.05, 6.272, 2.331], [1.331, 9.485, 4.262], [4.187, 3.309, 3.452], [9.324, 4.327, 7.925], [9.037, 1.194, 8.135], [5.885, 6.849, 9.103], [10.124, 2.858, 10.183], [4.582, 5.198, 5.072], [2.351, 1.7, 5.098], [0.25, 8.176, 6.688], [7.289, 8.385, 0.761]], "Zr": [[5.256, 3.33, 9.376], [0.744, 10.004, 8.844], [10.594, 3.914, 5.1], [7.908, 5.255, 0.081], [3.119, 7.447, 6.923], [2.003, 3.715, 7.804], [8.466, 9.182, 4.007]]}}, "structure_relaxed_by_dft": {"cubic_cell_side_angstrom": 10.664, "positions_angstrom": {"N": [[0.527, 5.548, 3.926], [3.033, 5.711, 5.629], [1.595, 4.221, 1.564], [9.358, 4.313, 9.602], [1.047, 2.732, 9.502], [1.497, 9.438, 2.504], [8.833, 0.588, 4.876], [7.76, 8.044, 5.617], [2.476, 8.302, 4.77], [9.681, 0.48, 1.892], [4.809, 7.748, 5.751], [6.394, 1.937, 0.181], [4.211, 7.061, 8.71], [8.411, 3.526, 5.12], [1.487, 2.824, 6.038], [6.187, 1.718, 5.293], [7.755, 2.108, 2.869], [10.64, 2.699, 3.381], [8.557, 7.26, 0.479], [1.226, 0.422, 4.807], [2.704, 2.506, 3.553], [7.022, 8.879, 2.401], [6.32, 5.182, 9.389], [9.699, 8.0, 7.801], [0.654, 6.928, 1.141], [3.885, 5.753, 0.709], [4.482, 5.0, 3.341], [10.489, 9.491, 0.249], [2.41, 6.669, 2.776], [6.041, 5.331, 5.795], [7.597, 9.978, 0.108], [4.062, 3.506, 7.651], [3.471, 3.022, 10.52], [3.776, 1.155, 5.887], [6.789, 7.651, 7.907], [10.356, 0.447, 7.334], [8.466, 5.519, 7.018], [5.229, 10.354, 9.362], [2.912, 8.319, 0.172], [4.864, 9.963, 3.985], [4.872, 10.202, 1.104], [1.637, 8.827, 7.565], [4.587, 7.815, 2.796], [1.473, 1.42, 1.277], [2.514, 0.212, 9.824], [9.493, 1.24, 9.811], [5.777, 10.005, 6.578], [10.52, 9.097, 5.21]], "O": [[0.141, 4.521, 7.26], [8.832, 2.749, 7.64], [5.729, 1.821, 7.842], [6.079, 7.592, 10.606], [5.182, 2.498, 2.524], [9.646, 8.31, 2.66], [7.71, 0.29, 8.122], [2.234, 5.48, 9.645], [4.426, 3.487, 5.117], [9.594, 3.064, 1.06], [6.928, 4.263, 1.451], [0.98, 6.818, 6.134]], "Si": [[5.176, 0.326, 5.294], [10.32, 0.18, 5.637], [4.82, 2.463, 6.46], [1.976, 8.002, 1.643], [7.744, 1.955, 4.637], [3.828, 9.882, 10.381], [6.096, 0.193, 7.983], [8.328, 7.308, 7.157], [4.156, 8.427, 4.367], [6.598, 2.686, 1.733], [2.738, 4.489, 0.297], [1.424, 2.7, 2.458], [9.963, 7.929, 1.101], [1.053, 5.677, 2.304], [9.114, 0.017, 0.304], [2.21, 1.802, 10.407], [3.301, 6.782, 10.097], [9.392, 2.097, 2.394], [5.388, 9.315, 2.47], [6.247, 8.355, 6.418], [0.623, 10.593, 1.547], [6.127, 0.254, 0.09], [1.818, 6.508, 4.659], [7.519, 4.755, 5.838], [4.056, 6.267, 2.337], [1.332, 9.476, 4.266], [4.186, 3.308, 3.456], [9.334, 4.337, 7.922], [9.044, 1.194, 8.129], [5.878, 6.84, 9.082], [10.116, 2.864, 10.173], [4.57, 5.189, 5.095], [2.338, 1.697, 5.101], [0.245, 8.178, 6.7], [7.296, 8.379, 0.751]], "Zr": [[5.255, 3.321, 9.37], [0.761, 10.032, 8.838], [10.572, 3.904, 5.101], [7.883, 5.268, 0.061], [3.102, 7.431, 6.933], [1.996, 3.724, 7.794], [8.461, 9.165, 3.994]]}}, "run_times": ["melt and quench on the learned potential PET-MAD-S 1.6 (with VASP's single points, to correct its pressure), 6 runs (100 to 102 atoms): 4,297 to 7,811 s each on 4 vCPUs (AMD EPYC, Intel Xeon).", "r²SCAN+rVV10 relaxation in VASP, 6 runs (100 to 102 atoms): 246 to 431 s each on 16 vCPUs (AMD EPYC).", "r²SCAN response to a field in VASP, 4 runs (100 to 102 atoms): 638 to 1,951 s each on 16 vCPUs (AMD EPYC, Intel Xeon).", "r²SCAN+rVV10 force constants in VASP, 4 runs (100 to 102 atoms): 340 to 801 s each on 16 vCPUs (AMD EPYC, Intel Xeon).", "r²SCAN+rVV10 elastic constants in VASP, 6 runs (100 to 102 atoms): 484 to 910 s each on 16 vCPUs (AMD EPYC, Intel Xeon).", "HSE06 levels in VASP, 4 runs (100 to 102 atoms): 119 to 232 s each on 16 vCPUs (AMD EPYC, Intel Xeon).", "r²SCAN optical spectrum in VASP, 4 runs (100 to 102 atoms): 371 to 549 s each on 16 vCPUs (Intel Xeon)."]}